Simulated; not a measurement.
{"formula": "TiV14Cr", "space_group": "Cmmm", "property": "plasma frequency and Fermi velocity", "method": {"name": "r²SCAN", "program": "The DFT code and BoltzTraP2 26.3.1", "known_error": "In our tests on 28 metals, its plasma frequencies missed the measured ones by 13% in the median and were mostly too high, most of all in the magnets Fe and FeSn, at 1.7 and 2.6 times the measured."}, "notes": ["BoltzTraP2 interpolated the bands from 8228 irreducible k-points. The sums over the Fermi surface are at 300 K, without spin–orbit coupling. The plasma frequency is Drude's, unscreened. All electrons are taken to have one mean free path λ, which isn't calculated. Correlations that make electrons heavier are left out.", "These are the figures of the magnetic order that is given, and can change much with that order.", "The remaining notes are on the crystal's structure and ground state.", "r²SCAN puts the magnetic metals Cr, Fe and Co too low in energy beside many of their compounds, so one that has been made can seem unstable, most of all where that element is among its competing phases.", "r²SCAN can give a metal moments that are too large, or that the real one lacks, and can choose the wrong order."], "values": {"plasma_frequency_eV": 4.77, "rms_fermi_velocity_1e5_m_per_s": 2.91, "resistivity_times_mean_free_path_1e-16_ohm_m2": 7.04, "lowest_plasma_frequency_eV": 3.83, "highest_plasma_frequency_eV": 5.94, "resistivity_times_mean_free_path_along_best_axis_1e-16_ohm_m2": 4.47, "resistivity_times_mean_free_path_along_worst_axis_1e-16_ohm_m2": 11.0, "spin_polarisation_of_current_percent": 15}, "structure": {"cell": {"a": 6.015, "b": 8.464, "c": 8.496}, "sites": [["Ti", "2a", 0, 0, 0], ["V", "2c", 0.5, 0, 0.5], ["V", "2d", 0, 0, 0.5], ["V", "4e", 0.25, 0.25, 0], ["V", "4f", 0.25, 0.25, 0.5], ["V", "8n", 0, 0.2475, 0.2535], ["V", "8o", 0.2581, 0, 0.2576], ["Cr", "2b", 0.5, 0, 0]], "relaxed_in": "r²SCAN", "starting_structure": "a calculated one from the Alexandria database"}, "ground_state": {"method": "r²SCAN", "program": "dft", "energy_above_hull_meV_per_atom": 29, "magnetic_order": "ferrimagnetic"}, "notes_on_the_results": {"notes": ["The plasma frequency is 5.94 eV along a, 4.27 along b and 3.83 along c, with a root mean square of 4.77.", "The resistivity times λ is 4.47 × 10⁻¹⁶ Ω m² along a, 8.95 along b and 11.0 along c, with a harmonic mean of 7.04.", "The mean plasma frequency is 3.62 eV for the majority spin and 3.10 eV for the minority spin, which add in squares. In these sums the two spins have 0.65 and 0.73 states per eV and atom, with root-mean-square velocities of 3.22 and 2.61 × 10⁵ m/s. With one relaxation time, the current's spin polarisation is 15%, in favour of the majority spin."]}, "run_times": {"this_property": ["r²SCAN single point with band energies, 38 runs (16 atoms, 968 k-points, spin-polarised): from 52 s (bands at 433 k-points) to 2.1 min (bands at 320 k-points) on 16 vCPUs (AMD EPYC), summing to 58 min.", "BoltzTraP2, band interpolation and Boltzmann transport, 5 runs (16 atoms, 36 bands): from 7 s (80 irreducible k-points) to 69 s (2,886 irreducible k-points) on 4 vCPUs (AMD EPYC), summing to 1.8 min.", "BoltzTraP2, band interpolation and Boltzmann transport (16 atoms, 36 bands, 8,228 irreducible k-points): 4.1 min on 32 vCPUs (AMD EPYC).", "Together these used 18 vCPU-hours."]}}